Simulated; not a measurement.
{"formula": "C2H10O3S", "space_group": "P2_1/c", "property": "electric field gradients and quadrupole couplings", "method": {"name": "r²SCAN+rVV10", "program": "dft", "known_error": "In our tests on 74 crystals, 83 quadrupole couplings of various elements lay typically 10% from the measured ones, and within 25% four times in five, though small ones can be far off."}, "notes": ["The gradients are for atoms at rest. Vzz is the tensor's principal value of largest size. A coupling is the size of eQVzz/h, for the isotope's tabulated quadrupole moment Q (Stone, IAEA, INDC(NDS)-0833, 2021). A site's number counts its element's sites in the structure's order.", "Our tests had no ²H. Where water or a CH₃, NH₃ or NH₄ group turns, a measured coupling is an average, and can be far smaller.", "The remaining notes are on the crystal's structure and ground state.", "In a crystal of molecules, the gap in r²SCAN+rVV10 was typically 35 to 45% narrower than by G₀W₀ in our tests."], "caution": "Some of these results are doubtful; see the notes after them.", "values": {"sites": {"C1": {"Vzz_1e21_V_per_m2": 2.44, "asymmetry": 0.13}, "C2": {"Vzz_1e21_V_per_m2": 2.2, "asymmetry": 0.01}, "H1": {"Vzz_1e21_V_per_m2": 2.76, "asymmetry": 0.04, "isotope": "2H", "quadrupole_coupling_size_MHz": 0.19, "highest_NQR_line_MHz": 0.145}, "H2": {"Vzz_1e21_V_per_m2": 2.83, "asymmetry": 0.01, "isotope": "2H", "quadrupole_coupling_size_MHz": 0.196, "highest_NQR_line_MHz": 0.148}, "H3": {"Vzz_1e21_V_per_m2": 2.64, "asymmetry": 0.03, "isotope": "2H", "quadrupole_coupling_size_MHz": 0.183, "highest_NQR_line_MHz": 0.139}, "H4": {"Vzz_1e21_V_per_m2": 2.77, "asymmetry": 0.03, "isotope": "2H", "quadrupole_coupling_size_MHz": 0.191, "highest_NQR_line_MHz": 0.145}, "H5": {"Vzz_1e21_V_per_m2": 3.52, "asymmetry": 0.11, "isotope": "2H", "quadrupole_coupling_size_MHz": 0.243, "highest_NQR_line_MHz": 0.189}, "H6": {"Vzz_1e21_V_per_m2": 3.43, "asymmetry": 0.12, "isotope": "2H", "quadrupole_coupling_size_MHz": 0.237, "highest_NQR_line_MHz": 0.185}, "H7": {"Vzz_1e21_V_per_m2": 3.15, "asymmetry": 0.13, "isotope": "2H", "quadrupole_coupling_size_MHz": 0.218, "highest_NQR_line_MHz": 0.171}, "H8": {"Vzz_1e21_V_per_m2": 2.77, "asymmetry": 0.04, "isotope": "2H", "quadrupole_coupling_size_MHz": 0.191, "highest_NQR_line_MHz": 0.145}, "H9": {"Vzz_1e21_V_per_m2": 2.75, "asymmetry": 0.04, "isotope": "2H", "quadrupole_coupling_size_MHz": 0.19, "highest_NQR_line_MHz": 0.144}, "H10": {"Vzz_1e21_V_per_m2": 3.17, "asymmetry": 0.13, "isotope": "2H", "quadrupole_coupling_size_MHz": 0.219, "highest_NQR_line_MHz": 0.172}, "O1": {"Vzz_1e21_V_per_m2": 16.9, "asymmetry": 0.25, "Vzz_axis": "towards a neighbouring S", "isotope": "17O", "quadrupole_coupling_size_MHz": 10.4, "highest_NQR_line_MHz": 3.1}, "O2": {"Vzz_1e21_V_per_m2": -12.5, "asymmetry": 0.85, "Vzz_axis": "at 88° to the line to its nearest atom, an H", "isotope": "17O", "quadrupole_coupling_size_MHz": 7.74, "highest_NQR_line_MHz": 2.1}, "O3": {"Vzz_1e21_V_per_m2": -13.0, "asymmetry": 0.8, "Vzz_axis": "at 88° to the line to its nearest atom, an H", "isotope": "17O", "quadrupole_coupling_size_MHz": 8.03, "highest_NQR_line_MHz": 2.19}, "S": {"Vzz_1e21_V_per_m2": -20.4, "asymmetry": 0.42, "isotope": "33S", "quadrupole_coupling_size_MHz": 34.3, "highest_NQR_line_MHz": 17.6}}}, "structure": {"cell": {"a": 6.29, "b": 8.812, "c": 10.573, "beta": 106.02}, "sites": [["C", "4e", 0.0319, 0.2229, 0.4561], ["C", "4e", 0.2881, 0.6667, 0.9254], ["H", "4e", 0.0498, 0.6493, 0.1258], ["H", "4e", 0.1321, 0.1928, 0.924], ["H", "4e", 0.1298, 0.1567, 0.5391], ["H", "4e", 0.1552, 0.6157, 0.8482], ["H", "4e", 0.2177, 0.1249, 0.217], ["H", "4e", 0.2297, 0.0052, 0.7931], ["H", "4e", 0.3529, 0.1475, 0.7563], ["H", "4e", 0.3567, 0.586, 0.0042], ["H", "4e", 0.4187, 0.7102, 0.8857], ["H", "4e", 0.4707, 0.0827, 0.2612], ["O", "4e", 0.0563, 0.5801, 0.3763], ["O", "4e", 0.3176, 0.0399, 0.7353], ["O", "4e", 0.3621, 0.1591, 0.2713], ["S", "4e", 0.1782, 0.676, 0.4945]], "relaxed_in": "r²SCAN+rVV10", "starting_structure": "a measured one, of the deuterated compound, from the Crystallography Open Database"}, "ground_state": {"method": "r²SCAN+rVV10", "program": "dft", "energy_above_hull_meV_per_atom": 97, "magnetic_order": "none"}, "notes_on_the_results": {"notes": ["By Löwdin's projections, O1's p orbital along the axis of Vzz holds 1.36 electrons, and the two across it 1.81 each on average; O2's p orbital along the axis of Vzz holds 1.93 electrons, and the two across it 1.58 each on average; O3's p orbital along the axis of Vzz holds 1.94 electrons, and the two across it 1.58 each on average. These counts move charge from anions to cations, so they compare only between sites with like neighbours, and to about 0.03 electron. In our tests such counts followed large changes of a gradient, but not always those of about 10%.", "Where the asymmetry is near 1, Vzz's sign and axis say little.", "The remaining notes are on the crystal's structure and ground state.", "Its volume ends 9% smaller than in the measured structure from which it began. The calculation leaves out thermal and zero-point expansion."]}, "run_times": {"this_property": ["r²SCAN+rVV10 single point with electric field gradients (64 atoms, 72 k-points): 9 s on 16 vCPUs (AMD EPYC).", "r²SCAN+rVV10 single point (64 atoms, 72 k-points): 56 s on 16 vCPUs (Intel Xeon).", "Together these used 17 vCPU-minutes."]}}